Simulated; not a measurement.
{"formula": "ZrO2", "space_group": "P4_2/nmc", "property": "the electronic and static permittivities, Born charges and optical vibrations at Γ", "method": {"name": "the dielectric response, starting from the crystal as relaxed in RPBE", "program": "our DFT code", "run_in": "RPBE", "as_run": ["Our DFT code calculated the response to a field and the vibrations at Γ by perturbation theory in RPBE, for the relaxed crystal."], "by_quantity": ["birefringence: RPBE, of the electrons alone, at long wavelengths; in size", "refractive index: RPBE, of the electrons alone, at long wavelengths"], "in_general": "Perturbation theory gives the electronic permittivity and, except in most magnets, the Born charges. Where it can't take the ground state's functional, another stands in. Harmonic vibrations give the ions' part. Against measurements, r²SCAN's electronic permittivity was typically 5% off (HSE06's 2%), at worst 31% high or 66% low, and the top frequency 3%. Across 120 crystals, r²SCAN's static permittivity was typically 4% off below 20, and 21% above. Our DFT code gives the electrons' response and force constants. A repeat uses VASP. Our own scripts take slopes where runs give only forces or Berry phases, impose symmetry and sum rules, find the modes, and apply Gonze and Lee's formulas."}, "notes": ["Our DFT code calculated the response to a field and the vibrations at Γ by perturbation theory in RPBE, for the relaxed crystal."], "caution": "Some of these results are doubtful; see the notes after them.", "values": {"electronic_permittivity": 5.42, "static_permittivity": null, "refractive_index": 2.328, "birefringence": 0.182, "lowest_optical_vibration_at_Γ_in_cm⁻¹": 43, "highest_vibration_at_Γ_without_the_longitudinal_shift_in_cm⁻¹": 604, "highest_vibration_at_Γ_with_the_longitudinal_shift_in_cm⁻¹": 720}, "structure": {"origin_choice": 2, "cell": {"a": 3.645, "c": 5.373}, "sites": [["Zr", "2a", 0.75, 0.25, 0.75], ["O", "4d", 0.25, 0.25, 0.0644]], "relaxed_in": "RPBE", "starting_structure": "a calculated one from the Materials Project"}, "notes_on_the_results": {"notes": ["Electronic permittivity ε∞, with the ions held: 5.70 in the plane of a and b and 4.86 along c, with a mean of 5.42. Well below the gap and above the vibrations, the mean gives a refractive index of 2.328, and the birefringence is 0.182, with the lower index for a field along c.", "Born charges in e, as means over directions: Zr +5.45 (principal values +4.68, +5.84 and +5.84), O −2.73 (principal values −3.92, −2.34 and −1.92).", "The static permittivity is too unsure to count as a result. It rests on a polar vibration so soft, at 43 cm⁻¹, that a small error in the forces would change it by more than a fifth. As calculated, the static permittivity would be 317 in the plane of a and b and 17.8 along c, with a mean of 217. The polar vibrations' mean frequency, weighted by what each adds and taken over inverse squares, is only roughly 44 cm⁻¹.", "Optical vibrations at Γ, without the longitudinal shift, in cm⁻¹: 43* (×2), 111 (×2), 256, 313*, 314, 391 (×2), 415* (×2), 562, 593, 604 (×2). Those marked * are infrared-active. The lowest one's kinetic energy is 86% O and 14% Zr, and the highest one's 98% O. With the field that a long polar wave brings, the highest frequency in any direction is 720 cm⁻¹, and that vibration's kinetic energy is 79% O and 21% Zr."], "on_the_method": {"caveats": ["The static permittivity is too unsure to count as a result. It rests on a polar vibration so soft, at 43 cm⁻¹, that a small error in the forces would change it by more than a fifth."]}}, "run_times": {"this_calculation": ["Our DFT code, RPBE DFPT Γ-point phonons, permittivity and Born charges with their ground state (6 atoms, 150 k-points, 600-point k-mesh for the field's response in a reduced basis): 34 s on 4 vCPUs (AMD EPYC)."]}}